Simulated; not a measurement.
{"series": "Core levels after a step on bare Ge(100), with buckled dimers (p(2×2)): a precursor of Al dissociates at its bond to Me", "what_changes": "the rest of the precursor", "about": "These values are gathered from the members' own records, and the series may have further members that aren't given here. A pair of members is compared in the methods that have both. The methods disagree on it if two put it in opposite orders, each by more than any stated margin, and it's otherwise too close to tell if one is within that margin. Signs are counted likewise. A percentage is null where the mean size is within the margin. Agreement between methods doesn't show that they're right.", "quantities": [{"quantity": "Al 2p3/2 binding energy from the clean face's vacuum level, in eV", "methods_and_checks": ["Plane-wave PAW DFT in VASP 6.6.1, as the difference of total energies with and without a core hole, corrected on a surface for the hole's periodic images. Each functional takes the same structure, which r²SCAN+rVV10 in our DFT code relaxed, mostly from a learned potential's proposal. Each element's binding energies are tied to one measured line, so the functionals' agreement on their size shows little, and it's their changes between members that test them. The runs have a frozen core, and on our test molecules r²SCAN's 2p shifts of Al, Si, P and S were on average 6 to 7% larger than all-electron PySCF's, by up to 0.6 eV, and some metals' were off by as large a share or more. A small shift whose initial- and final-state parts nearly cancel can be off by a larger one. A member with unlike atoms of an element gives the sort that its note names. Unless the quantity names an element, that atom can be of another element from one member to the next, as the one that binds comes first. Outside metals each face has its own zero, its vacuum level, so a change of binding energy between faces includes that of their potentials, and spectra wouldn't show it as it stands. Members can differ in their site and coverage, and their own records have the known errors."], "members": [{"member": "AlMe₂(OiPr) monomer", "note": "2p3/2 of Al in C4H10AlO, bonded to O and C, and to 2 Ge of the surface; its sort is unchecked against measurements", "r²SCAN": 78.69, "HSE06": 78.66, "PBEsol": 78.51}, {"member": "AlMe₃ monomer", "note": "2p3/2 of Al in C2H6Al, bonded to 2 C, and to 2 Ge of the surface; its sort is unchecked against measurements", "r²SCAN": 77.26, "HSE06": 77.17, "PBEsol": 77.22}], "agreement": {"margin": 0.1, "all methods": {"on_each_member's_sign": {"agree": 2, "disagree": 0}, "on_each_pair's_order": {"agree": 1, "disagree": 0}}, "HSE06 against r²SCAN": {"on_each_member's_sign": {"agree": 2, "disagree": 0}, "on_each_pair's_order": {"agree": 1, "disagree": 0}, "mean_difference": -0.06, "mean_absolute_difference_as_percent_of_the_mean_size": 0.1, "mean_absolute_difference_in_changes_between_members_as_percent_of_their_mean_size": 4.2}, "PBEsol against r²SCAN": {"on_each_member's_sign": {"agree": 2, "disagree": 0}, "on_each_pair's_order": {"agree": 1, "disagree": 0}, "mean_difference": -0.11, "mean_absolute_difference_as_percent_of_the_mean_size": 0.1, "mean_absolute_difference_in_changes_between_members_as_percent_of_their_mean_size": 9.8}}}, {"quantity": "C 1s binding energy from the clean face's vacuum level, in eV", "methods_and_checks": ["Plane-wave PAW DFT in VASP 6.6.1, as the difference of total energies with and without a core hole, corrected on a surface for the hole's periodic images. Each functional takes the same structure, which r²SCAN+rVV10 in our DFT code relaxed, mostly from a learned potential's proposal. Each element's binding energies are tied to one measured line, so the functionals' agreement on their size shows little, and it's their changes between members that test them. The runs have a frozen core, and on our test molecules r²SCAN's 2p shifts of Al, Si, P and S were on average 6 to 7% larger than all-electron PySCF's, by up to 0.6 eV, and some metals' were off by as large a share or more. A small shift whose initial- and final-state parts nearly cancel can be off by a larger one. A member with unlike atoms of an element gives the sort that its note names. Unless the quantity names an element, that atom can be of another element from one member to the next, as the one that binds comes first. Outside metals each face has its own zero, its vacuum level, so a change of binding energy between faces includes that of their potentials, and spectra wouldn't show it as it stands. Members can differ in their site and coverage, and their own records have the known errors."], "members": [{"member": "AlMe₂(OiPr) monomer", "note": "1s of C in CH3, bonded to 3 H, and to Ge of the surface; its sort is unchecked against measurements", "r²SCAN": 288.63, "HSE06": 288.61, "PBEsol": 288.63}, {"member": "AlMe₃ monomer", "note": "1s of C in CH3, bonded to 3 H, and to Ge of the surface; its sort is unchecked against measurements", "r²SCAN": 288.58, "HSE06": 288.57, "PBEsol": 288.59}], "agreement": {"margin": 0.1, "all methods": {"on_each_member's_sign": {"agree": 2, "disagree": 0}, "on_each_pair's_order": {"agree": 0, "disagree": 0, "too_close_to_tell": 1}}, "HSE06 against r²SCAN": {"on_each_member's_sign": {"agree": 2, "disagree": 0}, "on_each_pair's_order": {"agree": 0, "disagree": 0, "too_close_to_tell": 1}, "mean_difference": -0.015, "mean_absolute_difference_as_percent_of_the_mean_size": 0.0, "mean_absolute_difference_in_changes_between_members_as_percent_of_their_mean_size": null}, "PBEsol against r²SCAN": {"on_each_member's_sign": {"agree": 2, "disagree": 0}, "on_each_pair's_order": {"agree": 0, "disagree": 0, "too_close_to_tell": 1}, "mean_difference": 0.005, "mean_absolute_difference_as_percent_of_the_mean_size": 0.0, "mean_absolute_difference_in_changes_between_members_as_percent_of_their_mean_size": null}}}, {"quantity": "shift from the substrate's own line, of a surface atom that the species has changed, in eV", "methods_and_checks": ["Plane-wave PAW DFT in VASP 6.6.1, as the difference of total energies with and without a core hole, corrected on a surface for the hole's periodic images. Each functional takes the same structure, which r²SCAN+rVV10 in our DFT code relaxed, mostly from a learned potential's proposal. Each element's binding energies are tied to one measured line, so the functionals' agreement on their size shows little, and it's their changes between members that test them. The runs have a frozen core, and on our test molecules r²SCAN's 2p shifts of Al, Si, P and S were on average 6 to 7% larger than all-electron PySCF's, by up to 0.6 eV, and some metals' were off by as large a share or more. A small shift whose initial- and final-state parts nearly cancel can be off by a larger one. A member with unlike atoms of an element gives the sort that its note names. Unless the quantity names an element, that atom can be of another element from one member to the next, as the one that binds comes first. Outside metals each face has its own zero, its vacuum level, so a change of binding energy between faces includes that of their potentials, and spectra wouldn't show it as it stands. Members can differ in their site and coverage, and their own records have the known errors."], "members": [{"member": "AlMe₂(OiPr) monomer", "note": "3d5/2 of surface Ge bonded to 3 Ge, and to C of the species; its sort is unchecked against measurements", "r²SCAN": 0.01, "HSE06": 0.04, "PBEsol": 0.01}, {"member": "AlMe₃ monomer", "note": "3d5/2 of surface Ge bonded to 3 Ge, and to C of the species; its sort is unchecked against measurements", "r²SCAN": 0.05, "HSE06": 0.07, "PBEsol": 0.04}], "agreement": {"margin": 0.1, "all methods": {"on_each_member's_sign": {"agree": 0, "disagree": 0, "too_close_to_tell": 2}, "on_each_pair's_order": {"agree": 0, "disagree": 0, "too_close_to_tell": 1}}, "HSE06 against r²SCAN": {"on_each_member's_sign": {"agree": 0, "disagree": 0, "too_close_to_tell": 2}, "on_each_pair's_order": {"agree": 0, "disagree": 0, "too_close_to_tell": 1}, "mean_difference": 0.025, "mean_absolute_difference_as_percent_of_the_mean_size": null, "mean_absolute_difference_in_changes_between_members_as_percent_of_their_mean_size": null}, "PBEsol against r²SCAN": {"on_each_member's_sign": {"agree": 0, "disagree": 0, "too_close_to_tell": 2}, "on_each_pair's_order": {"agree": 0, "disagree": 0, "too_close_to_tell": 1}, "mean_difference": -0.005, "mean_absolute_difference_as_percent_of_the_mean_size": null, "mean_absolute_difference_in_changes_between_members_as_percent_of_their_mean_size": null}}}]}